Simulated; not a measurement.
{"formula": "Co3O4", "space_group": "Fd-3m", "property": "magnetic ordering temperature, exchange couplings and magnons", "method": {"name": "r²SCAN+U (U = 2.3 eV on Co) fit to collinear orders' energies, with a classical Monte Carlo", "program": "The DFT code and UppASD 6.0.2", "known_error": "On oxides and fluorides with a U it was mostly too low, and came within a quarter of the measured ordering temperature for 7 of 9 in our first test but only 1 of 11 in a second, where it gave 0.1 to 2 times the measured one, and it was far too high for a ferromagnetic iodide."}, "notes": ["The couplings are from the energies of collinear orders, with the relaxed crystal held. 9 runs were made, in cells of up to 28 atoms. The k-meshes have 32 to 64 points.", "The magnons are from linear spin-wave theory without anisotropy.", "The Curie–Weiss temperature is much rougher than an ordering temperature, and can have the wrong sign where couplings compete.", "A coupling's neighbours are the number of such pairs that an atom of its first site has, on average.", "With the same couplings, quantum spins S would have mean-field and Curie–Weiss temperatures (S + 1)/S times as large as these classical ones.", "With a U the couplings and magnons may still be too strong. Classical spins order too low, which can hide that in the temperature.", "An element's sites are numbered as they come in the structure.", "The remaining notes are on the crystal's structure and ground state.", "In our tests on oxides, the gap in r²SCAN with a U missed measured ones by 0.5 eV on average, and was about as often too wide as too narrow.", "r²SCAN+U can choose the wrong magnetic order, or give one to a crystal that really has none."], "caution": "Some of these results are doubtful; see the notes after them.", "structure": {"origin_choice": 2, "cell": {"a": 8.085}, "sites": [["Co", "8a", 0.125, 0.125, 0.125], ["Co", "16d", 0.5, 0.5, 0.5], ["O", "32e", 0.2639, 0.2639, 0.2639]], "relaxed_in": "r²SCAN+U (U = 2.3 eV on Co)", "starting_structure": "a calculated one from the Materials Project"}, "values": {"neel_temperature_K": 29, "mean_field_temperature_K": 62, "curie_weiss_temperature_K": -74, "model_keeps_the_order": true, "magnon_bandwidth_meV": 16, "fastest_magnon_speed_km_per_s": 5.8, "slowest_magnon_speed_km_per_s": 3.7, "mean_spins_with_what_they_induce_μB": {"Co1": 3.0}, "chief_couplings": [{"pair": "Co1–Co1", "distance_Å": 3.5, "neighbours": 4, "spins": "75% opposed", "J_meV": -5.12}, {"pair": "Co1–Co1", "distance_Å": 5.72, "neighbours": 12, "spins": "half opposed", "J_meV": -0.87}, {"pair": "Co1–Co1", "distance_Å": 6.7, "neighbours": 12, "spins": "25% opposed", "J_meV": 0.98}]}, "measured": ["The measured magnetic order is antiferromagnetic, at low temperature (quoted by Kuklin et al., Molecules, 2022).", "The measured Néel temperature is 30 K (quoted by Kuklin et al., Molecules, 2022).", "The measured Weiss temperature is −110 K (quoted by Melot et al., arXiv:0811.1386, 2008).", "A real order can be non-collinear, or repeat over a longer distance than any of the few arrangements that are calculated.", "A measured Weiss temperature is the intercept of a fit, and depends on the range that is fitted and on the crystal field as well as on the exchange.", "Measured: Curie-Weiss temperature -53 K (spinel).", "Measured: Curie-Weiss temperature -115 K (spinel).", "Measured: Curie-Weiss temperature -110 K.", "Measured: Néel temperature 33 K."], "ground_state": {"method": "r²SCAN+U", "program": "dft", "energy_above_hull_meV_per_atom": 0, "magnetic_order": "antiferromagnetic"}, "notes_on_the_results": {"notes": ["They are fitted to E = −Σ J e·e over pairs of unit vectors, so a positive J favours parallel spins. There are 3 couplings, out to 6.7 Å, which take in those of longer bonds. The fit misses the energies by 0.70 meV per spin, where those energies span 18 meV per spin. So large a misfit could hide weak couplings that matter, so the results are rough.", "All of one atom's couplings add up to: Co1 +16.1 meV. In such a sum each counts as positive where it favours this order. In the model, parallel spins lie 18 meV per spin above this order, with the structure held.", "In the model this order is stable against every small turn, so no spiral, canting or other order lies lower.", "Couplings that oppose this order cancel 45% of those that favour it. The Monte Carlo's figure is sensitive to errors in that share.", "The remaining notes are on the crystal's structure and ground state.", "The crystal's relaxation began in space group Imma with 14 atoms in the primitive cell, and ended within 0.03 Å of the higher symmetry of space group Fd-3m."]}, "run_times": {"this_property": ["r²SCAN+U single point, 8 runs (spin-polarised): from 24 s (14 atoms, 4×4×4 k-mesh) to 2.1 min (28 atoms, 32 k-points) on 4 vCPUs (AMD EPYC), summing to 8.3 min.", "r²SCAN+U single point (28 atoms, 32 k-points, spin-polarised): 37 s on 16 vCPUs (AMD EPYC).", "UppASD, classical Heisenberg Monte Carlo temperature scan with the model's ground state and spin waves (4 spins and 56 couplings per cell, supercells of some thousands of spins): 30 s on 16 vCPUs (AMD EPYC).", "Together these used 51 vCPU-minutes."]}}